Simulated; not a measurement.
{"film": "amorphous In₂O₃", "defect": "one added H", "method": "Plane-wave PAW DFT in VASP 6.6.1, with the potentials In_d, Ga_d_GW, Zn, O and H, at 450 eV, in a periodic amorphous cell of about 72 metal atoms, made self-consistent at the one k-point (¼, ¼, ¼). Each run begins with a rough one in PBEsol, which in a charged cell gives a BRMIX warning, as it starts from neutral atoms. Every run is a single point at a structure that r²SCAN relaxed in our DFT code, in a cell that a learned potential had quenched. A defect's structure is a minimum from a search about one site. It needn't be the lowest there, nor its charge the stable one. The cell has one defect for about 100 O, and a uniform background cancels any charge. Its O are matched to the perfect film's by the least movement, which also names any vacant site, and a distance from the defect is from the nearest of that site and its H. r²SCAN and LAK are meta-GGAs, and HSE06 is a screened hybrid. A quadrupole coupling, as NMR sees it, is C_Q = eQV_zz/h, where V_zz is the largest principal value in size of the electric field gradient at the nucleus, with the atoms at rest and no spin. η is that tensor's asymmetry, from 0 to 1, and near 1 the sign of C_Q means little. Q is 2.85783 for ²H, −25.58 for ¹⁷O, 772 for ¹¹⁵In, 107 for ⁷¹Ga and 122 for ⁶⁷Zn, in mb (Pyykkö, Mol. Phys. 116, 1328, 2018), the last good to 8%. The cores are frozen, so their polarisation is left out. The atoms described are any H, any hydroxyl's O, the nearest metal to any H on metal and, where electrons are trapped, the nearby metal or pair of metals whose spheres gain most s electrons in r²SCAN. Beside an H, those must also match the metals that hold the electrons in our DFT code. If that leaves no O or no metal, the most changed one is added, which is that within 4 Å whose 1s level the defect moves most, up or down. In, Ga and Zn count as bonded to O within 2.65, 2.35 and 2.5 Å, and to H within 2.45, 2.2 and 2.25, and H to O within 1.3.", "film's_making": "The film is modelled by 7 cubic, periodic and stoichiometric cells of 180 atoms, with no surface and no hydrogen of their own. A learned potential cooled each from a melt, at 30 K/ps from 1,900 to 700 K, at no pressure. Most compositions were cooled more slowly, but those like this one then tend to crystallise. 5 more of this film's cells were dropped for beginning to crystallise. r²SCAN relaxed the cells to zero pressure, though a cube keeps a shear stress of about 1 GPa, and aged them: it put a vacancy (neutral, and +2) or a proton at each O, or a hydride beside each metal atom, relaxed, undid that and relaxed again, and kept any form that was over 0.04 eV lower with no O–O or metal–metal bond. A wider search can still find lower ones. A sputtered or ALD film isn't made so, and its structure may differ.", "known_errors": "Against PySCF's r²SCAN with all electrons in 11 small molecules, the gradients at In, Ga and Zn were on average 10 to 12% too small with the usual potentials, and 2 to 4% with semicore ones, which free the next s and p shells. With either they were about 4% too small at O, and 3% too large at H. In four cells of amorphous InGaZnO₄, semicore potentials raised In's by 10%, Ga's by 9% and Zn's by 4%. No value here is corrected for that. In five defects' cells with the usual potentials, a cutoff of 600 eV or four k-points moved an element's in r²SCAN by under 1% on average. No larger cell was tried, and no second code has repeated a film.", "lab_check": "Against seven measured couplings of Zn, Ga and O in crystalline oxides and hydroxides, r²SCAN's median miss was 20%, which misses our bar of 15%, LAK's 20% and HSE06's 18%. r²SCAN's were 20 to 26% too small at three Ga, 43% at the one Zn, and up to 17% too large at three O. With semicore potentials, which we tried afterwards, its median miss was 18%. We found none at In or H, or in a film.", "series": "Quadrupole couplings: added H atoms in amorphous In₂O₃", "cell": {"name": "cell 2, site 110", "atoms_with_no_defect": "In72 O108", "side_Å": 13.55, "film's_density_g/cm³": 6.77}, "charge": "−1", "hydrogen_is": "a hydroxyl", "atoms_within_4_Å_of_the_defect_or_described_below,_by_their_numbers_in_this_cell,_xyz_in_Å": "H 180: 0.00 0.00 0.00; O 110: 0.07 0.85 -0.48; O 165: -0.96 -1.56 0.89; In 15: -1.88 1.56 -1.09; O 119: -0.32 -1.70 -2.08; In 54: -2.33 -0.05 1.38; In 66: 0.72 0.06 -2.68; O 87: 2.45 0.41 -1.53; O 173: 2.23 -1.54 1.15; O 105: -2.83 -0.41 -0.77; In 59: 2.18 2.05 -0.23; O 123: -0.08 -0.09 3.11; In 41: 0.43 -2.02 2.34; In 51: -0.62 2.08 2.33; In 5: -1.81 -2.52 -0.75; In 20: 2.69 -1.56 -0.91; O 96: -0.76 1.66 -2.90; O 132: 2.73 1.35 1.68; O 164: 1.00 3.23 1.03; O 157: -1.31 3.60 -0.82", "about_this_form": ["A wider search in r²SCAN has since found a lower form at this site and charge.", "In r²SCAN this form's highest filled level lies over the conduction edge or within 0.3 eV of it, so in a larger cell the band may take its electrons.", "Its H is bonded as at charge +1, and metals nearby trap the two further electrons. Except in Ga-rich films with no In, such forms nearly always lie over their site's form at +1 in HSE06, even with the Fermi level at the conduction edge."], "nuclei": [{"nucleus": "²H of atom 180", "is": "a hydroxyl's H", "neighbours_(and_how_many_O_each_metal_has)": "nearest O at 0.978 and 2.04 Å; its O has In at 2.16 Å (5 O), In at 2.43 Å (6 O), In at 2.44 Å (6 O)", "C_Q_MHz": {"r²SCAN": 0.256, "LAK": 0.255, "HSE06": 0.258}, "η": {"r²SCAN": 0.05, "LAK": 0.05, "HSE06": 0.05}}, {"nucleus": "¹⁷O of atom 110", "is": "a hydroxyl's O", "neighbours_(and_how_many_O_each_metal_has)": "In at 2.16 Å (5 O), In at 2.43 Å (6 O), In at 2.44 Å (6 O); H at 0.978 Å", "from_the_defect_Å": 0.98, "in_the_perfect_film": "In at 2.03 Å (6 O), In at 2.05 Å (5 O), In at 2.07 Å (5 O)", "moved_from_there_Å": 2.28, "in_the_perfect_film_in_r²SCAN": {"C_Q_MHz": 4.73, "η": 0.84}, "C_Q_MHz": {"r²SCAN": -6.04, "LAK": -6.4, "HSE06": -6.05}, "η": {"r²SCAN": 0.56, "LAK": 0.5, "HSE06": 0.6}}, {"nucleus": "¹¹⁵In of atom 51", "is": "a metal with a share of the trapped electrons", "neighbours": "O at 2.19, 2.21, 2.32, 2.36 and 2.38 Å; nearest metal In at 2.89 Å", "from_the_defect_Å": 3.18, "in_the_perfect_film": "O at 2.03, 2.15, 2.21, 2.26, 2.28 and 2.32 Å; nearest metal In at 3.20 Å", "moved_from_there_Å": 0.2, "s_electrons_gained_in_r²SCAN": 0.11, "in_the_perfect_film_in_r²SCAN": {"C_Q_MHz": -260, "η": 0.7}, "C_Q_MHz": {"r²SCAN": -245, "LAK": -261, "HSE06": -263}, "η": {"r²SCAN": 0.57, "LAK": 0.54, "HSE06": 0.56}}, {"nucleus": "¹¹⁵In of atom 54", "is": "a metal with a share of the trapped electrons", "neighbours": "O at 2.05, 2.10, 2.24 and 2.38 Å; nearest metal In at 2.89 Å", "from_the_defect_Å": 2.71, "in_the_perfect_film": "O at 2.03, 2.06, 2.07, 2.17 and 2.29 Å; nearest metal In at 3.12 Å", "moved_from_there_Å": 0.49, "s_electrons_gained_in_r²SCAN": 0.08, "in_the_perfect_film_in_r²SCAN": {"C_Q_MHz": 268, "η": 0.47}, "C_Q_MHz": {"r²SCAN": 237, "LAK": 237, "HSE06": 247}, "η": {"r²SCAN": 0.39, "LAK": 0.3, "HSE06": 0.34}}], "other_atoms_within_4_Å": {"columns": "the atom (and its neighbours), its distance from the defect in Å, C_Q in MHz in the perfect film in r²SCAN, the same here in r²SCAN, LAK and HSE06, and η here in r²SCAN", "rows": ["O 165 (In3) 2.04 5.42 4.00 3.53 4.30 0.21", "In 15 (5 O) 2.67 -119 232 226 243 0.43", "O 119 (In3) 2.71 4.60 4.42 4.02 4.74 0.67", "In 66 (6 O) 2.78 -271 -224 -222 -235 0.52", "O 87 (In3) 2.92 5.04 4.02 3.80 4.19 0.57", "O 173 (In4) 2.95 -2.33 -2.72 -2.58 -2.85 0.40", "O 105 (In4) 2.96 1.09 1.62 1.43 1.73 0.85", "In 59 (6 O, was 5 O) 3.00 -169 -234 -233 -247 0.91", "O 123 (In4) 3.11 -2.58 -2.09 -1.95 -2.19 0.41", "In 41 (5 O) 3.13 -75 153 150 163 0.71", "In 5 (6 O) 3.19 202 189 186 199 0.36", "In 20 (5 O) 3.24 204 237 235 250 0.45", "O 96 (In4) 3.43 1.56 1.67 1.63 1.68 0.28", "O 132 (In3) 3.48 4.63 4.60 4.25 4.90 0.35", "O 164 (In4) 3.54 2.50 2.29 2.16 2.38 0.73", "O 157 (In4) 3.92 -2.62 2.59 2.47 2.67 0.58"]}, "run_times": ["r²SCAN ground state, with core levels and field gradients, in VASP, 2 runs (180 to 181 atoms): 587 to 819 s each on 16 vCPUs (AMD EPYC).", "LAK ground state, with core levels and field gradients, in VASP (181 atoms): 730 s on 16 vCPUs (Intel Xeon).", "HSE06 ground state, with core levels and field gradients, in VASP (181 atoms): 1,696 s on 16 vCPUs (Intel Xeon)."]}